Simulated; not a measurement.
{"formula": "YV6Sn6", "space_group": "P6/mmm", "property": "optical response and colour of a metal", "method": {"name": "r²SCAN", "program": "dft", "known_error": "In our tests on 21 metals, its reflectance near 633 nm missed the measured one by 4 percentage points in the median, but by 19 to 28 in copper, TiN and AuAl₂, and in an earlier test by 38 in VN."}, "notes": ["The spectrum is that of independent particles, without local fields or spin–orbit coupling. The free electrons' damping isn't calculated, but taken as 0.1 eV. The transitions between bands are smeared by 0.1 eV, and their lifetimes, which would smooth peaks and dips, are left out.", "A reflectance is a flat surface's at normal incidence, and the colour is that of its mirror reflection in daylight. They and ε are means over polarisations. The film is free-standing and has that mean ε, and the sunlight is AM1.5G. The sphere is far smaller than the wavelength, and a value for a range is a mean over photon energy.", "The lowest plasmon is taken as the first energy at which ε₁ rises through zero with an ε₂ under 2, or under 5 if that zero is sharp. The strongest peak of energy loss can lie far higher. Over 8 eV ε₁ often grazes zero, so the plasmon can be many eV wide, and another zero could have counted. Its energy hasn't been tested against measurement.", "The remaining notes are on the crystal's structure and ground state.", "r²SCAN puts grey tin, the reference for Sn, about 0.1 eV per atom too far below white tin, the metal (against the real difference in Mehl et al., arXiv:2010.07168). So a metal's formation energy can be about 0.1 eV too high for each Sn atom, as our fit to measured intermetallics also finds, with a wide scatter. That changes its energy above the hull only where elemental Sn is a competing phase."], "values": {"unscreened_plasma_energy_of_free_electrons_eV": 2.03, "least_unscreened_plasma_energy_over_polarisations_eV": 1.72, "polarisation_of_plasmon_and_onset": "across c", "lowest_plasmon_eV": 16.76, "interband_onset_eV": null, "reflectance_percent": {"450 nm": 42, "550 nm": 45, "633 nm": 47, "650 nm": 48}, "permittivity_at_633_nm": {"ε1": 2.8, "ε2": 16}, "interband_ε2": {"0.5 eV": 76, "0.75 eV": 42, "1 eV": 41, "1.25 eV": 28, "1.5 eV": 22, "2 eV": 16, "3 eV": 13, "5 eV": 15}, "colour_CIELAB": {"L*": 73, "a*": 2, "b*": 3, "C*": 3}, "sunlight_absorbed_by_an_opaque_piece_percent": 48, "daylight_through_a_10_nm_film_percent": 30, "width_of_hyperbolic_range_eV": 0.0, "absorption_of_a_small_sphere_in_water_um2_per_um3": {"400 to 700 nm": 14, "700 to 1350 nm": 5.7}, "mean_interband_ε2_from_800_to_2500_nm": 38}, "structure": {"cell": {"a": 5.477, "c": 9.219}, "sites": [["Y", "1a", 0, 0, 0], ["V", "6i", 0.5, 0, 0.2486], ["Sn", "2c", "1/3", "2/3", 0], ["Sn", "2d", "1/3", "2/3", 0.5], ["Sn", "2e", 0, 0, 0.3296]], "relaxed_in": "r²SCAN", "starting_structure": "a calculated one from the Materials Project"}, "ground_state": {"method": "r²SCAN", "program": "dft", "energy_above_hull_meV_per_atom": 8, "magnetic_order": "none"}, "notes_on_the_results": {"notes": ["The free electrons' plasma energy is 2.03 eV (2.2 across c and 1.7 along c). The plasmon is given for light polarised across c, where the crystal conducts best. That polarisation's ε₁ first rises through zero at 0.21 eV, but with an ε₂ of 139 that is too damped to count as a plasmon. The lowest zero that is sharp, or has little loss, is the plasmon at 16.76 eV.", "Up to 8 eV, the mean ε₂ of the transitions between bands has a local peak of 16 at 4.3 eV. For light polarised across c, the ε₂ of the transitions between bands is already over 1 at 0.3 eV, the lowest energy that is looked at, so no onset is given. A clear window, in which it stays under 1 just above the plasmon, is looked for only where the plasmon lies under 5 eV.", "At 633 nm, by axis, ε is 4.1 + 14i across c and 0.21 + 21i along c. Depending on the polarisation, it reflects 44% across c and 54% along c, a contrast of 11 points by the unrounded values.", "The absorption of a small sphere of it in water has no strong, clear peak between 0.5 and 5 eV, but rises to 37 μm² per μm³ by 5 eV. The sphere's plasmon needs ε₁ near −3.5 and a small ε₂.", "From 1.00 eV to 1.45 eV, ε₁ is negative for one polarisation and positive for another, and that is the widest of several such stretches. But to count as hyperbolic it has to be larger in size than ε₂ in both, and no such range is 0.05 eV wide. Within that stretch it comes nearest at 1.12 eV, where ε is −3.6 + 33i across c and 4.2 + 41i along c."]}, "run_times": {"this_property": ["r²SCAN single point with independent-particle optics (13 atoms, 320 k-points, 105 empty bands): 35 min on 4 vCPUs (AMD EPYC)."]}}